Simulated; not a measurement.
{"formula": "TiMo8", "space_group": "I4/mmm", "property": "orbital make-up of the electronic states", "method": {"name": "r²SCAN, with Löwdin's projections of the states", "program": "our DFT code", "known_error": "In our tests on 61 crystals, our DFT code and VASP agreed within 0.05 eV on a centre and 1 point on a share nine times in ten, but another choice of orbitals often changes a share by 10 to 60% of itself, and typically moves a centre by 0.1 eV, or by 0.3 for an early metal's d and 0.7 for a metal's p."}, "notes": ["Our DFT code projects the states on free atoms' orbitals, made orthogonal by Löwdin's method, and our own script averages over energy, so counts and shares are approximate.", "A shell's centre is the mean energy of the middle 80% of its filled states, over all its element's atoms, and its marks are the means around their 10% and 90% points. Its count includes its share of the bonds, so a formally empty shell has one too.", "Energies are from the Fermi level, and states are counted down to −17 eV. A shell may have gaps between its marks, so its centre is a mean and needn't be a level. Weight in a distant band can pull a mark far out, and the centre too.", "Densities of states are of both spins, and are converged to about 5%, except beside narrow peaks and in dips. Those at the Fermi level are averaged over about 0.1 eV, so beside a steep edge they take in its tail.", "The rest of the states lies in shells that aren't named, such as most elements' outer s, or in no orbital, as between the atoms. Most metals' empty p shells aren't projected on, so their neighbours' counts and shares take in part of that weight."], "values": {"filled_shells": {"Ti 3d": {"electrons_per_atom": 2.8, "centre_eV": -1.79, "lower_mark_eV": -3.8, "upper_mark_eV": -0.6}, "Mo 4d": {"electrons_per_atom": 5.2, "centre_eV": -2.7, "lower_mark_eV": -4.5, "upper_mark_eV": -0.9}}, "states_at_the_fermi_level_per_eV_per_atom": 0.49, "mean_states_per_eV_per_atom_in_ranges_from_the_fermi_level": {"−1.5 to 0 eV": 0.89, "−0.3 to 0 eV": 0.47, "0 to 0.3 eV": 0.53, "0 to 1.5 eV": 0.79}, "shares_at_the_fermi_level_percent": {"Mo 4d": 74, "Ti 3d": 11, "the rest": 16}, "states_at_the_fermi_level_per_eV_per_atom_of_its_element": {"Ti 3d": 0.47, "Mo 4d": 0.4}}, "structure": {"cell": {"a": 9.452, "c": 3.15}, "sites": [["Ti", "2a", 0, 0, 0], ["Mo", "8h", 0.3313, 0.3313, 0], ["Mo", "8i", 0.3326, 0, 0]], "relaxed_in": "r²SCAN", "starting_structure": "a calculated one from the Open Quantum Materials Database"}, "ground_state": {"method": "r²SCAN", "program": "our DFT code", "energy_above_hull_meV_per_atom": 0, "magnetic_order": "none"}, "notes_on_the_results": {"notes": ["Within 1.5 eV of the Fermi level the density of states, per eV and atom and averaged over about 0.1 eV, is highest (1.49) at the lower end of that range. Within 1.5 eV of the Fermi level it is lowest (0.45) at −0.25 eV."]}, "run_times": {"this_property": ["Our DFT code, r²SCAN single point with density of states (9 atoms, 12×12×12 k-mesh, 22×22×22 k-mesh for the density of states): 32 s on 16 vCPUs (AMD EPYC)."]}}